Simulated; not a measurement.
{"title": "SiH₂Cl₂(g) → SiH₂Cl* + Cl*, at whichever two nearby dimer atoms give the lowest path (bare Si and bare Si) on Si(001)-2×1, strained by −1.5% in its plane", "sort": "dissociative adsorption", "process": "epitaxy on Si from the vapour, or its doping, pretreatment or contamination", "equation": "SiH₂Cl₂(g) → SiH₂Cl* + Cl*", "surface": "Si(001)-2×1, strained by −1.5% in its plane: rows of dimers, eight to a cell. It is clean. The site is whichever two nearby dimer atoms give the lowest path (Si and Si), which are bare. In the equation, * marks a group on the surface.", "molecules": ["dichlorosilane"], "series": [{"series": "dissociative adsorption, as the strain changes (reaction: SiH₂Cl₂(g) → SiH₂Cl* + Cl*; crystal: Si; face: (001)-2×1; cover of the other sites: none; at whichever two nearby dimer atoms give the lowest path (bare Si and bare Si))", "what_changes": "the strain", "here": "strained by −1.5% in its plane"}, {"series": "dissociative adsorption, as the reaction changes (crystal: Si; face: (001)-2×1; cover of the other sites: none; strain: strained by −1.5% in its plane; at whichever two nearby dimer atoms give the lowest path (bare Si and bare Si))", "what_changes": "the reaction", "here": "SiH₂Cl₂(g) → SiH₂Cl* + Cl*"}, {"series": "dissociative adsorption, as the crystal changes (reaction: SiH₂Cl₂(g) → SiH₂Cl* + Cl*; face: (001)-2×1; cover of the other sites: none; site: whichever two nearby dimer atoms give the lowest path; strain: strained by −1.5% in its plane)", "what_changes": "the crystal", "here": "Si, at whichever two nearby dimer atoms give the lowest path (bare Si and bare Si)"}], "method": {"slab": "The slab has 7 atomic layers, and was built, before its strain, at the bulk's r²SCAN+rVV10 lattice constants. Its lowest two layers are held, as is the underside's ending of H. The top's reconstruction and cover were chosen, and weren't tested against others. For this record DFT relaxed all but the 64 held atoms of the slab's 144 (Si₁₁₂H₃₂), in a periodic cell of 15.14 by 15.14 Å at 90° (2.29 nm²) that is 27.5 Å high.", "dft": "Plane-wave PAW DFT in our DFT code, with a cutoff of 510 eV (around which the plane waves fade out), the single k-point (0.25, 0.25), Gaussian smearing of 0.02 eV and a dipole correction. Each gas is one molecule in a box, at the same cutoff. Structures were converged on r²SCAN+rVV10's own forces, to 0.03 eV/Å unless a doubt says otherwise, by our optimiser, in which a learned potential only chooses the next point. Each energy is then a single point with a search for lower electronic states, magnetic ones included. The values in HSE06-D3(BJ), rev-vdW-DF2 and RPBE are such single points on r²SCAN+rVV10's structures, and not those methods' own minima or saddles. RPBE has no dispersion term, so can put a state that dispersion binds, as it does a large adsorbed molecule, far too high.", "search": "Paths were searched with the potential PET-MAD (PET-MAD-S 1.6, learned from r²SCAN without spin), with D3(BJ) added. From 10 choices of reacting atoms it relaxed 112 poses with the bonds half made, tried to climb from 21 of them to saddles, and drove the bonds from 10 other starts, and found 8 paths, repeats included. The choices were of these sorts: the two halves go to the two atoms of one dimer; the two halves go to neighbouring atoms of two dimers in one row; the two halves go to facing atoms of two dimer rows; the two halves go to opposite ends of two neighbouring dimers. 5 of the lowest paths were then tried in DFT. The record gives one that runs downhill from the gas if there is one, and otherwise the lowest, preferring those without side reactions. Each saddle has a negative curvature in DFT, and was followed down on both sides. A lower path, or another reaction altogether, may exist. Any barrier between the gas and the path's start wasn't searched for in DFT.", "zero_point_terms": "They are harmonic, from the vibrations of 11 atoms at and around the reacting bonds, with all the others held. Each is for r²SCAN+rVV10's own states, and needn't suit a method whose value is between others.", "warnings": "The optimiser's points go through the program's interface for dynamics, which can warn of a trajectory's energy whenever the search jumps to an unrelated structure. A real change of electronic state at a given structure shows against its single point, and is then listed as a doubt."}, "known_errors": ["This sort of step missed our check against measurements. Against 3 measured activation energies of hydrides' and HCl's sticking on Si(001) and Ge(001), with zero-point terms added and the lowest of our mechanisms for each, r²SCAN+rVV10 was off by 0.33 eV on average (98% of their mean size), and too low in each. On the same structures the error was 0.26 eV (77%) in HSE06-D3(BJ), 0.21 eV (62%) in rev-vdW-DF2, 0.19 eV (57%) in RPBE. An apparent activation energy of sticking is only a rough measure of the saddle's energy from the gas.", "In 94 random steps of this kind, a second search with two to four times the tries found a path more than 0.1 eV lower, or one with no barrier, in 6, where barriers averaged 1.0 eV. Six slower ones hadn't ended, and neither search can find a mechanism that wasn't among its routes.", "On our structures, mostly of non-metals, VASP's single points repeated 133 of r²SCAN+rVV10's barriers to 0.008 eV on average (1% of their mean size), and 159 reaction energies to 0.012 eV (1%). A finer k-mesh moved such values by under 0.01 eV on average (under 1%), and by 0.17 eV at most.", "Energies are electronic ones, extrapolated to no smearing, with no zero-point, thermal or entropy terms and no spin–orbit coupling. They hold for this slab and coverage, and the slab's size wasn't varied for this case."], "reacting_bonds": {"site_and_mechanism": "the two halves go to the two atoms of one dimer", "bonds_to_form": ["Si145–Si12", "Cl146–Si11"], "bonds_to_break": ["Si145–Cl146"]}, "outcome": "One saddle was found on the path.", "values": [{"quantity": "barrier", "definition": "The energy of the saddle less that of the path's start.", "eV": {"r²SCAN+rVV10": 0.09, "HSE06-D3(BJ)": 0.09, "rev-vdW-DF2": 0.12, "RPBE": 0.13}, "agreement": "The slab's 3 methods with dispersion span 0.03 eV.", "zero_point_term_to_add_eV": {"r²SCAN+rVV10": -0.01}}, {"quantity": "saddle's energy from the gas", "definition": "The energy of the saddle less that of the reactants apart. It's negative where the saddle lies below the gas's level.", "eV": {"r²SCAN+rVV10": -0.37, "HSE06-D3(BJ)": -0.52, "rev-vdW-DF2": -0.32, "RPBE": 0.24}, "agreement": "The slab's 3 methods with dispersion agree on the sign, and span 0.20 eV, or 54% of r²SCAN+rVV10's value. RPBE, without dispersion, has the opposite sign to r²SCAN+rVV10.", "zero_point_term_to_add_eV": {"r²SCAN+rVV10": 0.0}}, {"quantity": "reverse barrier", "definition": "The energy of the saddle less that of the path's end.", "eV": {"r²SCAN+rVV10": 1.93, "HSE06-D3(BJ)": 1.96, "rev-vdW-DF2": 1.82, "RPBE": 1.72}, "agreement": "The slab's 3 methods with dispersion span 0.14 eV, or 7% of r²SCAN+rVV10's value.", "zero_point_term_to_add_eV": {"r²SCAN+rVV10": -0.02}}, {"quantity": "largest rise", "definition": "Each method's own largest rise from one state to a later one, between the reactants and the products, among the states that it calculated. In r²SCAN+rVV10 it's from the path's start to the saddle.", "eV": {"r²SCAN+rVV10": 0.09, "HSE06-D3(BJ)": 0.09, "rev-vdW-DF2": 0.12, "RPBE": 0.24}, "agreement": "The slab's 3 methods with dispersion span 0.03 eV.", "zero_point_term_to_add_eV": {"r²SCAN+rVV10": -0.01}}, {"quantity": "adsorption energy", "definition": "The energy of the path's start less that of the reactants apart. It's negative where the gas binds, before it reacts. Only places near the reacting sites were searched.", "eV": {"r²SCAN+rVV10": -0.46, "HSE06-D3(BJ)": -0.6, "rev-vdW-DF2": -0.43, "RPBE": 0.11}, "agreement": "The slab's 3 methods with dispersion agree on the sign, and span 0.17 eV, or 37% of r²SCAN+rVV10's value. RPBE, without dispersion, has the opposite sign to r²SCAN+rVV10.", "zero_point_term_to_add_eV": {"r²SCAN+rVV10": 0.02}}, {"quantity": "reaction energy", "definition": "The energy of the path's end less that of the reactants apart. It's negative where the step releases energy. The product is the minimum in which this path ends, and may not be the lowest.", "eV": {"r²SCAN+rVV10": -2.3, "HSE06-D3(BJ)": -2.48, "rev-vdW-DF2": -2.14, "RPBE": -1.48}, "agreement": "The slab's 3 methods with dispersion agree on the sign, and span 0.34 eV, or 15% of r²SCAN+rVV10's value. RPBE, without dispersion, has the same sign as r²SCAN+rVV10.", "zero_point_term_to_add_eV": {"r²SCAN+rVV10": 0.02}}], "rate_constants": {"about": "log₁₀ of rates in s⁻¹ over one saddle at one site, by harmonic transition-state theory. Each takes its method's energies, and r²SCAN+rVV10's quantum vibrations of the atoms that the zero-point terms cover, with those under 50 cm⁻¹ raised to that. The spread is that of the methods with dispersion. It isn't the whole error, since tunnelling, other paths, anharmonic motion and the other atoms' entropy are left out. None is given where a barrier is too low for the theory, or from a molecule that the method binds by under 3kT. They haven't been checked against measurements, and aren't rates of growth or etching.", "tables": [{"of": "From the gas over the saddle. It's for a free site and an ideal gas at 1 Torr, and holds while adsorbed molecules mostly desorb again. None is given where they would mostly fill the site.", "rates": [{"celsius": 400, "log10_per_second": {"r²SCAN+rVV10": 3.2, "HSE06-D3(BJ)": 4.3, "rev-vdW-DF2": 2.8, "RPBE": -1.4}, "spread_in_decades": 1.5}, {"celsius": 600, "log10_per_second": {"r²SCAN+rVV10": 2.8, "HSE06-D3(BJ)": 3.6, "rev-vdW-DF2": 2.4, "RPBE": -0.8}, "spread_in_decades": 1.2}, {"celsius": 800, "log10_per_second": {"r²SCAN+rVV10": 2.5, "HSE06-D3(BJ)": 3.2, "rev-vdW-DF2": 2.3, "RPBE": -0.3}, "spread_in_decades": 0.9}, {"celsius": 1000, "log10_per_second": {"r²SCAN+rVV10": 2.4, "HSE06-D3(BJ)": 3.0, "rev-vdW-DF2": 2.2, "RPBE": 0.0}, "spread_in_decades": 0.8}]}, {"of": "From the path's start over the saddle. The molecule can desorb instead, so this doesn't rank gases by how readily they react.", "rates": [{"celsius": 400, "log10_per_second": {"r²SCAN+rVV10": 11.3, "HSE06-D3(BJ)": 11.3, "rev-vdW-DF2": 11.1, "RPBE": null}, "spread_in_decades": 0.2}, {"celsius": 600, "log10_per_second": {"r²SCAN+rVV10": 11.4, "HSE06-D3(BJ)": 11.4, "rev-vdW-DF2": 11.3, "RPBE": null}, "spread_in_decades": 0.1}, {"celsius": 800, "log10_per_second": {"r²SCAN+rVV10": 11.5, "HSE06-D3(BJ)": 11.5, "rev-vdW-DF2": 11.4, "RPBE": null}, "spread_in_decades": 0.1}, {"celsius": 1000, "log10_per_second": {"r²SCAN+rVV10": 11.6, "HSE06-D3(BJ)": 11.6, "rev-vdW-DF2": 11.5, "RPBE": null}, "spread_in_decades": 0.1}]}, {"of": "Backwards from the path's end over the saddle.", "rates": [{"celsius": 400, "log10_per_second": {"r²SCAN+rVV10": -2.2, "HSE06-D3(BJ)": -2.4, "rev-vdW-DF2": -1.4, "RPBE": -0.6}, "spread_in_decades": 1.0}, {"celsius": 600, "log10_per_second": {"r²SCAN+rVV10": 1.1, "HSE06-D3(BJ)": 0.9, "rev-vdW-DF2": 1.7, "RPBE": 2.3}, "spread_in_decades": 0.8}, {"celsius": 800, "log10_per_second": {"r²SCAN+rVV10": 3.2, "HSE06-D3(BJ)": 3.1, "rev-vdW-DF2": 3.7, "RPBE": 4.2}, "spread_in_decades": 0.6}, {"celsius": 1000, "log10_per_second": {"r²SCAN+rVV10": 4.6, "HSE06-D3(BJ)": 4.5, "rev-vdW-DF2": 5.0, "RPBE": 5.5}, "spread_in_decades": 0.5}]}]}, "notes": ["A separate search over sites and conformers found no product of this equation alone that lies more than 0.05 eV below this path's.", "HSE06-D3(BJ)'s values are less sure, since the program warned of the surface before the step, the path's start, the saddle and the path's end (dispersion reference change)."], "states": {"about": "All of these are r²SCAN+rVV10's, unless a key names another method. An atom's number is its place in the cell, and a bonded neighbour is any atom within about 1.3 times the sum of the covalent radii, which at a saddle can be a mere contact. Energies count from the surface before the step, with any arriving gas far away. An imaginary wavenumber is from DFT's curvature along a direction that the optimiser's model gave, so its size is a lower limit. Stiff vibrations are the harmonic ones above 1300 cm⁻¹, of the atoms around the reacting bonds alone. Bader's charges are left out where their basins were doubtful, and on a slab with covalent bonds between like atoms, where their signs can mislead. Löwdin's are on another scale, and are too positive by the electrons that their orbitals miss, as their mean shows. A slab's gap and edges are those of the whole thin slab at its k-points, surface states and underside included, so they aren't the material's own. Those points omit Γ, so they can overstate even the slab's gap, and serve only to compare states. Where a molecule has no bound empty level, its LUMO is a state of its box. The dipole is the whole cell's, and is positive where its positive end is on top.", "in_order": [{"state": "the surface before the step", "is": "a minimum", "bonded_neighbours_Å": {"Si11": "Si27 2.32, Si23 2.32, Si12 2.34", "Si12": "Si11 2.34, Si24 2.38, Si28 2.38"}, "loewdin_charges_e": {"Si11": 0.25, "Si12": -0.12, "mean of all atoms": 0.04}, "gap_eV": {"r²SCAN+rVV10": 0.74, "HSE06-D3(BJ)": 1.13}, "band_edges_from_the_vacuum_eV": {"r²SCAN+rVV10": {"highest_filled": -5.41, "lowest_empty": -4.67}, "HSE06-D3(BJ)": {"highest_filled": -5.58, "lowest_empty": -4.45}}, "dipole_e_Å": -0.3}, {"state": "the arriving gas", "is": "a molecule of SiH₂Cl₂", "lengths_Å": {"Si145–Cl146": 2.04}, "stiff_vibrations_per_cm": [2268, 2280], "bonded_neighbours_Å": {"Si145": "H148 1.47, H149 1.47, Cl146 2.04, Cl147 2.04", "Cl146": "Si145 2.04"}, "loewdin_charges_e": {"Si145": 0.97, "Cl146": -0.24, "mean of all atoms": 0.07}, "homo_lumo_gap_eV": {"r²SCAN+rVV10": 7.38, "HSE06-D3(BJ)": 8.03}}, {"state": "the path's start", "is": "a minimum", "energy_eV": -0.46, "lengths_Å": {"Si145–Si12": 3.54, "Cl146–Si11": 2.53, "Si145–Cl146": 2.11}, "stiff_vibrations_per_cm": [2286, 2320], "bonded_neighbours_Å": {"Si11": "Si27 2.33, Si23 2.33, Si12 2.39, Cl146 2.53", "Si12": "Si24 2.38, Si28 2.38, Si11 2.39", "Si145": "H148 1.47, H149 1.47, Cl147 2.03, Cl146 2.11", "Cl146": "Si145 2.11, Si11 2.53"}, "loewdin_charges_e": {"Si11": 0.26, "Si12": -0.2, "Si145": 0.93, "Cl146": -0.1, "mean of all atoms": 0.04}, "gap_eV": {"r²SCAN+rVV10": 0.78, "HSE06-D3(BJ)": 1.17}, "dipole_e_Å": 0.03}, {"state": "the saddle", "is": "a saddle", "energy_eV": -0.37, "lengths_Å": {"Si145–Si12": 2.83, "Cl146–Si11": 2.33, "Si145–Cl146": 2.21}, "angles_deg": {"Cl146–Si145–Si12": 83, "Si145–Cl146–Si11": 100}, "imaginary_wavenumber_per_cm": 58, "stiff_vibrations_per_cm": [2209, 2281], "bonded_neighbours_Å": {"Si11": "Cl146 2.33, Si23 2.33, Si27 2.33, Si12 2.37", "Si12": "Si28 2.36, Si24 2.36, Si11 2.37, Si145 2.83", "Si145": "H148 1.47, H149 1.47, Cl147 2.09, Cl146 2.21, Si12 2.83", "Cl146": "Si145 2.21, Si11 2.33"}, "loewdin_charges_e": {"Si11": 0.28, "Si12": -0.16, "Si145": 0.83, "Cl146": -0.06, "mean of all atoms": 0.04}, "gap_eV": {"r²SCAN+rVV10": 0.79, "HSE06-D3(BJ)": 1.18}, "dipole_e_Å": -0.36}, {"state": "the path's end", "is": "a minimum", "energy_eV": -2.3, "lengths_Å": {"Si145–Si12": 2.34, "Cl146–Si11": 2.08, "Si145–Cl146": 4.18}, "stiff_vibrations_per_cm": [2194, 2236], "bonded_neighbours_Å": {"Si11": "Cl146 2.08, Si23 2.35, Si27 2.35, Si12 2.40", "Si12": "Si145 2.34, Si24 2.34, Si28 2.35, Si11 2.40", "Si145": "H149 1.48, H148 1.49, Cl147 2.08, Si12 2.34", "Cl146": "Si11 2.08"}, "loewdin_charges_e": {"Si11": 0.38, "Si12": -0.01, "Si145": 0.64, "Cl146": -0.23, "mean of all atoms": 0.04}, "gap_eV": {"r²SCAN+rVV10": 0.8, "HSE06-D3(BJ)": 1.19}, "dipole_e_Å": -0.32}]}, "structures": {"about": "Positions in Å of the reacting groups and the atoms that hold them, with the vacuum along +z. The slab is periodic in its plane, so two bonded atoms may be printed a cell apart. The minima and saddles are r²SCAN+rVV10's.", "the path's start": "Si11 8.47 7.57 14.77; Si12 10.78 7.56 15.39; Si23 7.68 5.58 13.87; Si24 11.25 5.79 13.89; Si27 7.68 9.57 13.86; Si28 11.26 9.35 13.89; Si145 8.91 8.13 18.34; Cl146 7.34 7.59 17.04; Cl147 7.98 8.60 20.09; H148 9.75 6.94 18.52; H149 9.54 9.33 17.77", "the saddle": "Si11 8.38 7.57 14.81; Si12 10.71 7.57 15.27; Si23 7.67 5.56 13.87; Si24 11.27 5.75 13.87; Si27 7.67 9.58 13.87; Si28 11.27 9.38 13.87; Si145 9.88 8.09 17.92; Cl146 7.89 7.61 17.09; Cl147 9.10 8.57 19.80; H148 10.67 6.89 18.25; H149 10.36 9.40 17.47", "the path's end": "Si11 8.21 7.56 15.04; Si12 10.61 7.55 15.07; Si23 7.67 5.59 13.87; Si24 11.24 5.70 13.77; Si27 7.68 9.53 13.89; Si28 11.27 9.44 13.85; Si145 11.65 7.18 17.13; Cl146 7.49 7.55 16.99; Cl147 11.50 5.14 17.52; H148 13.10 7.49 17.04; H149 11.04 7.89 18.28"}, "run_times": ["relaxations with the learned potential PET-MAD and D3(BJ) (144 atoms): 43 s on 8 vCPUs (AMD EPYC).", "r²SCAN+rVV10 relaxation in our DFT code, with the learned potential PET-MAD choosing the steps, 10 runs (144 to 149 atoms): 68 to 275 s each on 16 vCPUs (AMD EPYC, Intel Xeon, Intel Xeon 6975P-C).", "r²SCAN+rVV10 single point in our DFT code, with a search for lower electronic states, 13 runs (144 to 149 atoms): 162 to 437 s each on 16 vCPUs (AMD EPYC, Intel Xeon, Intel Xeon 6975P-C).", "search for the step's paths with the learned potential PET-MAD and D3(BJ) (149 atoms): 4,545 s on 16 vCPUs (AMD EPYC).", "r²SCAN+rVV10 relaxation of a molecule in our DFT code, with the learned potential PET-MAD choosing the steps (5 atoms): 17 s on 8 vCPUs (AMD EPYC).", "r²SCAN+rVV10 single point of a molecule in our DFT code, with a search for lower electronic states (5 atoms): 21 s on 8 vCPUs (AMD EPYC).", "r²SCAN+rVV10 search for saddles and their ends in our DFT code, with the learned potential PET-MAD choosing the steps (149 atoms): 2,027 s on 16 vCPUs (AMD EPYC).", "rev-vdW-DF2 single point of a molecule in our DFT code, with a search for lower electronic states (5 atoms): 11 s on 8 vCPUs (AMD EPYC).", "RPBE single point of a molecule in our DFT code, with a search for lower electronic states (5 atoms): 7 s on 8 vCPUs (AMD EPYC).", "HSE06-D3(BJ) single point of a molecule in our DFT code, with a search for lower electronic states (5 atoms): 16 s on 8 vCPUs (AMD EPYC).", "rev-vdW-DF2 single point in our DFT code, with a search for lower electronic states (144 atoms): 114 s on 16 vCPUs (Intel Xeon).", "RPBE single point in our DFT code, with a search for lower electronic states (144 atoms): 58 s on 16 vCPUs (AMD EPYC).", "HSE06-D3(BJ) single point in our DFT code, with a search for lower electronic states (144 atoms): 17 s on one H200.", "rev-vdW-DF2 single points on 3 structures in our DFT code, with a search for lower electronic states (149 atoms): 236 s on 16 vCPUs (AMD EPYC).", "RPBE single points on 3 structures in our DFT code, with a search for lower electronic states (149 atoms): 184 s on 16 vCPUs (AMD EPYC).", "HSE06-D3(BJ) single points on 3 structures in our DFT code, with a search for lower electronic states (149 atoms): 61 s on one H200.", "r²SCAN+rVV10 force constants by finite differences in our DFT code, 4 runs (144 to 149 atoms): 629 to 1,013 s each on 16 vCPUs (AMD EPYC, Intel Xeon).", "r²SCAN+rVV10 force constants by finite differences in our DFT code (5 atoms): 58 s on 8 vCPUs (AMD EPYC).", "search for the lowest product with the learned potential PET-MAD and D3(BJ) (149 atoms): 387 s on 16 vCPUs (AMD EPYC)."]}